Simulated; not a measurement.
{"formula": "Li2CdHfF8", "space_group": "I-4", "property": "electric field gradients and quadrupole couplings", "method": {"name": "r²SCAN", "program": "dft", "known_error": "In our tests on 74 crystals, 83 quadrupole couplings of various elements lay typically 10% from the measured ones, and within 25% four times in five, though small ones can be far off."}, "notes": ["The gradients are for atoms at rest. Vzz is the tensor's principal value of largest size. A coupling is the size of eQVzz/h, for the isotope's tabulated quadrupole moment Q (Stone, IAEA, INDC(NDS)-0833, 2021). A site's number counts its element's sites in the structure's order.", "Spin–orbit coupling is left out, which can move the gradients at and beside Hf. In our tests it moved some heavy elements' by next to nothing, and Bi's in Bi₂Se₃ by over half.", "The remaining notes are on the crystal's structure and ground state.", "The gap of a halide in r²SCAN is typically 25 to 35% too narrow, by our tests."], "caution": "Some of these results are doubtful; see the notes after them.", "values": {"sites": {"Li1": {"Vzz_1e21_V_per_m2": 0.074, "asymmetry": 0.0, "Vzz_axis": "along c", "isotope": "7Li", "quadrupole_coupling_size_MHz": 0.071, "highest_NQR_line_MHz": 0.036}, "Li2": {"Vzz_1e21_V_per_m2": 0.178, "asymmetry": 0.0, "Vzz_axis": "along c", "isotope": "7Li", "quadrupole_coupling_size_MHz": 0.172, "highest_NQR_line_MHz": 0.086}, "Cd": {"Vzz_1e21_V_per_m2": -0.57, "asymmetry": 0.0}, "Hf": {"Vzz_1e21_V_per_m2": -3.66, "asymmetry": 0.0, "isotope": "177Hf", "quadrupole_coupling_size_MHz": 298, "highest_NQR_line_MHz": 63.8}, "F1": {"Vzz_1e21_V_per_m2": -5.73, "asymmetry": 0.91}, "F2": {"Vzz_1e21_V_per_m2": 5.48, "asymmetry": 0.82}}}, "structure": {"cell": {"a": 5.076, "c": 10.473}, "sites": [["Li", "2a", 0, 0, 0], ["Li", "2c", 0, 0.5, 0.25], ["Cd", "2b", 0, 0, 0.5], ["Hf", "2d", 0, 0.5, 0.75], ["F", "8g", 0.1503, 0.2881, 0.9117], ["F", "8g", 0.1859, 0.784, 0.3205]], "relaxed_in": "r²SCAN", "starting_structure": "a calculated one, made by putting other elements into a structure from the Materials Project or the Crystallography Open Database and relaxing it with the learned potential PET-OMat"}, "ground_state": {"method": "r²SCAN", "program": "dft", "energy_above_hull_meV_per_atom": 0, "magnetic_order": "none"}, "notes_on_the_results": {"notes": ["Where the asymmetry is near 1, Vzz's sign and axis say little."]}, "run_times": {"this_property": ["r²SCAN single point with electric field gradients (12 atoms, 288 k-points): 16 s on 4 vCPUs (Intel Xeon)."]}}